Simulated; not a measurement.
{"formula": "FrAmI3", "space_group": "Cmcm", "property": "magnetic ground state among collinear orders", "method": {"name": "r²SCAN+rVV10", "program": "dft", "known_error": "On compounds of Ce, Yb and the actinides in our tests, it told rightly whether a magnet has a net moment or is an antiferromagnet in 29 of 41, and gave moments to 30 of 43 that have no magnetic order."}, "notes": ["The moments are spins alone, and a site's is that within a sphere whose radius is about 0.4 of its atom's shortest bond.", "The values with spin–orbit coupling rest on a further run, with no atom moved and the spins started along c. All the others leave it out.", "Nearly all the compounds of Am and Fr from which the hull is built are copies of like elements' compounds, so a missing competing phase is likelier than usual.", "A partly filled 5f shell has several states in r²SCAN, and a calculation can end in one that is up to 0.1 eV per atom above the lowest, with another gap and another ranking of the magnetic orders. In our tests against measurement, r²SCAN bound trivalent americium too weakly, by about 0.8 eV for each Am atom, and tetravalent by 0.4. So it can make americium divalent where it really isn't.", "The moments on americium are the spins alone, without the orbital moment. In trivalent americium, the usual kind, the orbital moment cancels the spin, so americium may really have no moment.", "r²SCAN puts the filled 5f levels of americium too high and the empty ones too low, so the real gap may be much wider than r²SCAN's, as it was by 1.5 to 2 eV in our tests of three dioxides.", "The ground state's two gaps alone don't show whether spin–orbit coupling has inverted the bands.", "With spin–orbit coupling a gap in r²SCAN+rVV10 is usually too narrow, unless the bands are inverted, so it needn't be nearer the real one than the gap without."], "caution": "Some of these results are doubtful; see the notes after them.", "structure": {"cell": {"a": 4.72, "b": 15.635, "c": 12.47}, "sites": [["Fr", "4c", 0, 0.252, 0.25], ["Am", "4a", 0, 0, 0], ["I", "4c", 0, 0.9529, 0.25], ["I", "8f", 0, 0.3619, 0.5406]], "relaxed_in": "r²SCAN+rVV10", "starting_structure": "a guess, made by putting other elements into another crystal's structure, with its cell estimated from like compounds, by learned potentials and a fit to DFT's volumes"}, "values": {"magnetic_order": "ferromagnetic", "kind_of_order_is_decided_in_this_method": false, "net_moment_μB_per_formula_unit": 7.0, "magnetisation_T": 0.35, "site_moments_μB": {"Am": 6.71}, "with_spin_orbit": {"sizes_of_spin_moments_μB": {"Am": 6.55}, "net_spin_moment_μB_per_formula_unit": 6.87}, "without_it_on_the_same_k_points": {"sizes_of_spin_moments_μB": {"Am": 6.71}, "net_spin_moment_μB_per_formula_unit": 7.0}, "list_of_orders": [{"order": "parallel spins", "energy_meV_per_magnetic_atom": 0}, {"order": "spins opposed in none of the Am–Am pairs at 4.72 Å, none at 6.24 Å and all at 8.17 Å", "energy_meV_per_magnetic_atom": 0.2}, {"order": "spins opposed in none of the Am–Am pairs at 4.72 Å, half at 6.24 Å and none at 8.17 Å", "energy_meV_per_magnetic_atom": 1.5}, {"order": "spins opposed in none of the Am–Am pairs at 4.72 Å, half at 6.24 Å and all at 8.17 Å", "energy_meV_per_magnetic_atom": 1.6}, {"order": "spins opposed in none of the Am–Am pairs at 4.72 Å, all at 6.24 Å and none at 8.17 Å", "energy_meV_per_magnetic_atom": 2.8}]}, "ground_state": {"method": "r²SCAN+rVV10", "program": "dft", "energy_above_hull_meV_per_atom": 4}, "notes_on_the_results": {"notes": ["By their coarse meshes of k-points, the list's energies can be several meV off.", "The magnetic order is undecided, since the lowest states are too close to rank with confidence. One of them has opposed spins and no net moment, and the values are for another. The pairs that I bridges at over 140° are Am–I–Am at 6.24 Å (153°).", "This is the lowest state found from ten collinear starts. The list's distances and energies, per Am, are from rougher runs with fewer k-points, on the structure relaxed from parallel spins. With the full k-points, and relaxed only where that promised a gain, the best other state lies 0.2 meV per Am higher. The gap depends on the order: in r²SCAN+rVV10 and on the same k-points, another state, with opposed spins and no net moment, has a gap that is 0.14 eV wider. The list leaves out further states, from +3.0 up."]}}